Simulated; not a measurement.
{"formula": "K2PtCl3F", "space_group": "Amm2", "property": "refractive index and optical absorption", "method": {"name": "r²SCAN+rVV10 by independent particles, moved to HSE06's gap, without excitons, local fields, phonons or spin–orbit coupling", "program": "dft", "known_error": "In our tests on 54 crystals with direct gaps over 1.2 eV, it missed the refractive index measured below the gap by 3% on average, while Abbe numbers were about a quarter too high, and absorption near the edge was often only half the measured."}, "notes": ["If p, d or f levels of Pt form a band edge, spin–orbit coupling mixes them, which can brighten a weak or forbidden transition, though not one that parity forbids, and can shrink the spread between polarisations.", "If this gap lies between the filled and the empty d levels of Pt, excitations within that shell can absorb light far below it.", "The onsets share the error of HSE06's gap. We have no test on such crystals, and in our tests on nine compounds of Pd, Pt or Ir without moments, none an oxide, fluoride or chloride, HSE06 missed the measured gap by 0.3 eV on average, either way.", "Coordinates of k are in the reciprocal axes of the conventional cell.", "The remaining notes are on the crystal's structure and ground state.", "In our tests on compounds of Rh, Ir, Pd, Pt or Au with oxygen or a halogen, the gap in r²SCAN+rVV10 was typically 30 to 50% narrower than HSE06's, which may itself be too wide.", "With spin–orbit coupling a gap in r²SCAN+rVV10 is usually too narrow, so it needn't be nearer the real one than the gap without."], "caution": "Some of these results are doubtful; see the notes after them.", "structure": {"cell": {"a": 3.859, "b": 8.702, "c": 10.163}, "sites": [["K", "4d", 0, 0.2164, 0], ["Pt", "2b", 0.5, 0, 0.2487], ["Cl", "2b", 0.5, 0, 0.4712], ["Cl", "4e", 0.5, 0.2347, 0.7469], ["F", "2b", 0.5, 0, 0.0474]], "relaxed_in": "r²SCAN+rVV10", "starting_structure": "a calculated one, made by putting other elements into a structure from the Materials Project or the Crystallography Open Database and relaxing it with the learned potential PET-OMat"}, "values": {"refractive_index_at_long_wavelengths": 1.74, "electronic_permittivity": 3.03, "refractive_index_at_589_nm": 1.77, "refractive_index_at_589_nm_by_polarisation": {"along a": 1.69, "along b": 1.86, "along c": 1.77}, "birefringence_at_long_wavelengths": 0.159, "birefringence_at_589_nm": 0.171, "abbe_number": 34, "onset_of_direct_absorption_at_1_per_μm_eV": 4.49, "onset_above_band_gap_eV": 1.26, "onset_of_direct_absorption_at_10_per_μm_eV": 5.63, "direct_absorption_at_589_nm_per_μm": 0, "efficiency_of_an_ideal_solar_cell_0.5_μm_thick_by_direct_absorption_percent": 0.2}, "ground_state": {"method": "r²SCAN+rVV10", "program": "dft", "energy_above_hull_meV_per_atom": 34, "magnetic_order": "none"}, "notes_on_the_results": {"notes": ["Every transition is moved up by 1.29 eV, which makes the least direct gap 3.37 eV, as in HSE06. The band gap in HSE06 is 3.23 eV, and without phonons nothing is absorbed between the two.", "The transition across r²SCAN+rVV10's least direct gap, at the zone-boundary point k = (0, 0, 1), is forbidden or nearly so: its Kane energy 2|p|²/m is under 0.01 eV. The first transition at that point whose mean Kane energy is 1 eV or more lies 2.83 eV higher.", "Direct absorption that is under 1 per μm, but can still matter in a thick piece, begins at the least direct gap of 3.37 eV.", "Some polarisation reaches 1 per μm at 4.17 eV, but from 4.87 to 5.45 eV none does, and only at 5.65 eV do they all. By axis, it is first reached at 5.45 eV along a, 5.60 eV along b and 4.17 eV along c. In between, the strongest absorption falls back to 0.06 per μm, at 5.42 eV.", "Up to 10 eV, the mean ε₂, smoothed by 0.1 eV, has peaks of 2.4 at 5.8 eV, 3.9 at 6.5 eV and 2.8 at 7.7 eV.", "Spin–orbit coupling, which is left out, narrows the least direct gap by 0.15 eV, and may move the onsets by as much.", "A weaker band lies below the main absorption, and the onset at 1 per μm may be either's."]}, "run_times": {"this_property": ["HSE06 single point with band energies (7 atoms, 54 k-points, bands at 5 k-points): 17 s on 16 vCPUs (Intel Xeon).", "r²SCAN+rVV10 single point with independent-particle optics (7 atoms, 120 k-points, 60-point k-mesh for the optics, 69 bands, k·p interpolation between the k-points): 21 s on 4 vCPUs (AMD EPYC).", "r²SCAN+rVV10 single point with independent-particle optics (7 atoms, 120 k-points, 1 k-point for the optics, 18 empty bands): 12 s on 4 vCPUs (AMD EPYC).", "Together these used 6.7 vCPU-minutes."]}}